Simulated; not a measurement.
{"formula": "La11Zn4In9", "space_group": "Cmmm", "property": "orbital make-up of the electronic states", "method": {"name": "r²SCAN, with Löwdin's projections of the states", "program": "our DFT code", "known_error": "In our tests on 61 crystals, our DFT code and VASP agreed within 0.05 eV on a centre and 1 point on a share nine times in ten, but another choice of orbitals often changes a share by 10 to 60% of itself, and typically moves a centre by 0.1 eV, or by 0.3 for an early metal's d and 0.7 for a metal's p."}, "notes": ["Our DFT code projects the states on free atoms' orbitals, made orthogonal by Löwdin's method, and our own script averages over energy, so counts and shares are approximate.", "A shell's centre is the mean energy of the middle 80% of its filled states, over all its element's atoms, and its marks are the means around their 10% and 90% points. Its count includes its share of the bonds, so a formally empty shell has one too.", "In our tests against measurement (in arXiv:1505.05245 and arXiv:2007.11150), r²SCAN put the d states of Zn and Cd 1.6 to 3.2 eV too high.", "Energies are from the Fermi level, and states are counted down to −12 eV, or −17 for La 5d, Zn 3d, In 5s and In 5p. A shell may have gaps between its marks, so its centre is a mean and needn't be a level. Weight in a distant band can pull a mark far out, and the centre too.", "Densities of states are of both spins, and are converged to about 5%, except beside narrow peaks and in dips. Those at the Fermi level are averaged over about 0.1 eV, so beside a steep edge they take in its tail.", "The rest of the states lies in shells that aren't named, such as most elements' outer s, or in no orbital, as between the atoms. Most metals' empty p shells aren't projected on, so their neighbours' counts and shares take in part of that weight.", "The d shell of La is wide enough to take in part of the neighbours' states, so its weight in the filled states and at the Fermi level can be too high.", "The f shell of La is empty in the free atom, so its count is mixed in from other states, and its weight in the filled states and at the Fermi level depends much on the projection.", "These states are calculated without spin–orbit coupling, which would split In 5p."], "caution": "The crystal's structure or ground state is in some doubt; see the notes after the results.", "structure": {"cell": {"a": 15.208, "b": 22.824, "c": 3.948}, "sites": [["La", "2a", 0, 0, 0], ["La", "4g", 0.3044, 0, 0], ["La", "4i", 0, 0.163, 0], ["La", "4i", 0, 0.3715, 0], ["La", "8p", 0.2353, 0.177, 0], ["Zn", "8q", 0.1541, 0.398, 0.5], ["In", "2c", 0.5, 0, 0.5], ["In", "8q", 0.1017, 0.2676, 0.5], ["In", "8q", 0.148, 0.0717, 0.5]], "relaxed_in": "r²SCAN", "starting_structure": "a calculated one from the Alexandria database"}, "values": {"filled_shells": {"La 5d": {"electrons_per_atom": 2.3, "centre_eV": -1.74, "lower_mark_eV": -5.2, "upper_mark_eV": -0.2}, "La 4f": {"electrons_per_atom": 0.1, "centre_eV": -1.06, "lower_mark_eV": -3.6, "upper_mark_eV": -0.2}, "Zn 3d": {"electrons_per_atom": 9.9, "centre_eV": -7.43, "lower_mark_eV": -7.5, "upper_mark_eV": -7.4}, "In 5s": {"electrons_per_atom": 1.2, "centre_eV": -5.41, "lower_mark_eV": -6.7, "upper_mark_eV": -3.3}, "In 5p": {"electrons_per_atom": 2.1, "centre_eV": -1.64, "lower_mark_eV": -4.4, "upper_mark_eV": -0.5}}, "states_at_the_fermi_level_per_eV_per_atom": 0.58, "mean_states_per_eV_per_atom_in_ranges_from_the_fermi_level": {"−1.5 to 0 eV": 0.75, "−0.3 to 0 eV": 0.75, "0 to 0.3 eV": 0.59, "0 to 1.5 eV": 0.98}, "shares_at_the_fermi_level_percent": {"La 5d": 64, "In 5p": 18, "La 4f": 6, "In 5s": 2, "the rest": 10}, "states_at_the_fermi_level_per_eV_per_atom_of_its_element": {"La 5d": 0.81, "La 4f": 0.08, "Zn 3d": 0.012, "In 5s": 0.025, "In 5p": 0.29}}, "ground_state": {"method": "r²SCAN", "program": "our DFT code", "energy_above_hull_meV_per_atom": 33, "magnetic_order": "ferromagnetic", "kind_of_order_is_decided_in_this_method": false}, "notes_on_the_results": {"notes": ["Within 1.5 eV of the Fermi level the density of states, per eV and atom and averaged over about 0.1 eV, is highest (1.87) at the upper end of that range. Within 1.5 eV of the Fermi level it is lowest (0.58) at +0.05 eV.", "The remaining notes are on the crystal's structure and ground state.", "The magnetic order is undecided, since a rougher run with opposed spins, which are slight within the atomic spheres, ended near or below parallel spins and wasn't followed up. DFT often gives a metal weak moments that the real one lacks, so this one's may not be real."]}, "run_times": {"this_property": ["Our DFT code, r²SCAN single point with density of states (24 atoms, 81 k-points, 612-point k-mesh for the density of states, spin-polarised): 19 min on 16 vCPUs (Intel Xeon)."]}}